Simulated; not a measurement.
{"formula": "BaSrSi4", "space_group": "Pnma", "property": "band gap", "method": {"name": "HSE06, without phonons or spin–orbit coupling, but for the values that name the coupling", "program": "dft", "known_error": "In our tests on 150 semiconductors to which it gave 1 to 4 eV, HSE06 missed the measured gap by 0.3 eV on average, and was up to about 1 eV too narrow in ionic ones."}, "notes": ["HSE06's band edges were sought on its k-mesh, at points where the ground state's bands lie at or near their edges, and where its own levels pointed to a narrower gap. So a place that symmetry doesn't fix is usually taken from those bands, and is only rough.", "Coordinates of k are in the reciprocal axes of the conventional cell."], "caution": "The crystal's structure or ground state is in some doubt; see the notes after the results.", "structure": {"cell": {"a": 9.158, "b": 6.578, "c": 11.25}, "sites": [["Ba", "4c", 0.019, 0.25, 0.1868], ["Sr", "4c", 0.3579, 0.25, 0.906], ["Si", "4c", 0.1981, 0.25, 0.4624], ["Si", "4c", 0.4047, 0.25, 0.5952], ["Si", "8d", 0.1874, 0.0684, 0.6465]], "relaxed_in": "r²SCAN", "starting_structure": "a calculated one from the Alexandria database"}, "values": {"band_gap_eV": 1.25, "gap_type": "indirect", "valence_top_at": "near k = (0, 0.32, 0)", "conduction_bottom_at": "zone-boundary point k = (0, 0.5, 0.5)", "least_direct_gap_eV": 1.38, "least_direct_gap_at": "near k = (0, 0.39, 0)", "band_gap_with_spin_orbit_eV": 1.25}, "ground_state": {"method": "r²SCAN", "program": "dft", "energy_above_hull_meV_per_atom": 50, "band_gap_eV": 1.01, "magnetic_order": "none"}, "notes_on_the_results": {"notes": ["Spin–orbit coupling doesn't change the gap in r²SCAN on this structure, and so is taken not to change HSE06's.", "The remaining notes are on the crystal's structure and ground state.", "Another structure of this formula, one from the Materials Project in space group C222_1, lies 37 meV per atom below the crystal."]}, "run_times": {"this_property": ["HSE06 single point with band energies (24 atoms, 24 k-points, bands at 7 k-points): 28 s on 32 vCPUs (AMD EPYC).", "r²SCAN+SOC single point with band energies (24 atoms, 18 k-points, with a search for the band edges over many further k-points): 32 s on 16 vCPUs (AMD EPYC).", "Together these used 23 vCPU-minutes.", "Of these, the runs added for a study of the band edges with spin–orbit coupling (methods run: r²SCAN+SOC) used 8.5 vCPU-minutes.", "A calculation may also rest on runs that weren't added for it."]}}